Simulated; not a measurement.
{"formula": "CuHg2BSe4", "space_group": "I-4", "property": "relaxed structure and formation energy", "method": {"name": "r²SCAN", "program": "dft", "known_error": "On compounds other than oxides and halides in our tests, it missed measured formation enthalpies by 0.06 eV per atom and volumes by 1.6% on average. Its competing phases and elements may have used any of our builds. Put on one zero, their energies agreed within 0.13 meV per atom in nine of ten, but about one magnetic run in fifty ended in another state."}, "notes": ["A learned potential took the relaxation's first steps, and DFT finished it. No distortion of lower symmetry was looked for, except any that an order of spins or orbitals brings, so the crystal may be unstable against one.", "The values with spin–orbit coupling rest on a further run, with no atom moved. All the others leave it out.", "The hull is built from a list of measured and predicted phases of these elements, in the same method. Most of those were relaxed by a learned potential and then loosely by DFT, which in a few left the potential's cell as it was.", "In our tests the cohesive energies of 22 transition metals missed by 0.4 eV per atom on average, and a compound carries its elements' errors in proportion.", "A label such as Hg1 counts that element's sites, in the structure's order.", "Our list of phases has no other structure of this formula, so none was compared.", "r²SCAN puts Cu's and Ag's filled d levels too high, so such a compound's gap is typically 0.6 to 1.1 eV too narrow, and can close."], "caution": "Some of these results are doubtful; see the notes after them.", "values": {"formation_energy_eV_per_atom": -0.206, "energy_above_hull_meV_per_atom": 38, "cohesive_energy_eV_per_atom": 2.85, "band_gap_eV": 0.0, "states_at_fermi_level_per_eV_per_atom": 0.002, "unenhanced_sommerfeld_coefficient_mJ_per_K2_per_mol_of_atoms": 0.004, "density_g_per_cm3": 7.32, "volume_Å3_per_atom": 22.44, "magnetic_order": "none", "formation_energy_with_spin_orbit_eV_per_atom": -0.212, "band_gap_with_spin_orbit_eV": 0.0, "states_at_fermi_level_with_spin_orbit_per_eV_per_atom": 0.001, "dimensions_of_bonding": 3, "is_polar": false, "nearest_neighbours_Å": {"B–Se": 2.08, "Cu–Se": 2.4, "Hg–Se": 2.66}, "neighbours": {"Cu": "4 Se at 2.40 Å [CuSe₄ tetrahedron]", "Hg1": "4 Se at 2.66 Å [HgSe₄ tetrahedron, angles 107 to 114°]", "Hg2": "4 Se at 2.73 Å [HgSe₄ tetrahedron, angles 102 to 126°]", "B": "4 Se at 2.08 Å", "Se": "1 B at 2.08 Å, 1 Cu at 2.40 Å and 2 Hg at 2.66 and 2.73 Å"}, "shortest_distances_of_other_pairs_Å": {"Cu–Hg": 3.95, "Hg–Hg": 3.95}, "lowest_mixture_of_other_formulas": [{"formula": "HgSe", "space_group": "P3_221", "share_of_atoms": 0.5, "formation_energy_eV_per_atom": -0.261, "structure_is_from": "the Materials Project"}, {"formula": "Cu3BSe4", "space_group": "I-42m", "share_of_atoms": 0.333, "formation_energy_eV_per_atom": -0.224, "structure_is_from": "Alexandria"}, {"formula": "BSe", "space_group": "C2/m", "share_of_atoms": 0.167, "formation_energy_eV_per_atom": -0.238, "structure_is_from": "our own calculations"}], "energy_above_that_mixture_meV_per_atom": 38}, "structure": {"cell": {"a": 5.775, "c": 10.766}, "sites": [["Cu", "2a", 0, 0, 0], ["Hg", "2b", 0, 0, 0.5], ["Hg", "2c", 0, 0.5, 0.25], ["B", "2d", 0, 0.5, 0.75], ["Se", "8g", 0.1837, 0.2766, 0.8656]], "relaxed_in": "r²SCAN", "before_relaxation": {"source": "a calculated one from the Alexandria database", "space_group": "I-4", "cell": {"a": 5.847, "c": 10.887}, "sites": [["Cu", "2a", 0, 0, 0], ["Hg", "2b", 0, 0, 0.5], ["Hg", "2c", 0, 0.5, 0.25], ["B", "2d", 0, 0.5, 0.75], ["Se", "8g", 0.1819, 0.2778, 0.8653]]}}, "notes_on_the_results": {"notes": ["The states at the Fermi level are averaged over about 0.1 eV. The mesh of k-points doesn't resolve so few, so they and the Sommerfeld coefficient are only rough.", "Through its 4 Se, Cu shares corners with 8 Hg and 4 B. Through its 4 Se, each Hg shares corners with 4 Cu, 4 Hg (Hg–Se–Hg 94°) and 4 B. Through its 4 Se, B shares corners with 4 Cu and 8 Hg.", "The formation energy is relative to fcc Cu, solid Hg, α-rhombohedral B and trigonal Se.", "The HgSe in the mixture lies 5 meV per atom below its usual form, which is in space group F-43m (COD 9000047).", "No lower state came from starting with parallel spins.", "Any gap is under 0.05 eV, as the valence and conduction bands touch or nearly do. They are at most 0.04 eV apart.", "With spin–orbit coupling any gap is at most 0.03 eV."]}, "run_times": {"relaxation_and_ground_state": ["The learned potential PET-MAD, first guess at the structure, which DFT may not use (8 atoms): 10 s on 4 vCPUs (Intel Xeon).", "r²SCAN single point, 5 runs (8 atoms): from 9 s (6×6×6 k-mesh, light settings) to 21 s (576 k-points) on 4 vCPUs (AMD EPYC), summing to 75 s.", "r²SCAN relaxation (8 atoms, 200 k-points, 5 steps): 7 s on 16 vCPUs (AMD EPYC).", "r²SCAN single point with band energies, 2 runs (8 atoms, 245 k-points): 10 s (bands at 168 k-points) and 32 s (bands at 641 k-points) on 16 vCPUs (AMD EPYC).", "r²SCAN single point with band energies (8 atoms, 245 k-points, bands at 3 k-points): 15 s on 4 vCPUs (AMD EPYC).", "r²SCAN single point with density of states (8 atoms, 5×5×5 k-mesh, 10×10×10 k-mesh for the density of states): 14 s on 16 vCPUs (AMD EPYC).", "r²SCAN+SOC single point with density of states (8 atoms, 5×5×5 k-mesh, 10×10×10 k-mesh for the density of states): 66 s on 16 vCPUs (AMD EPYC).", "r²SCAN+SOC single point with band energies (8 atoms, 5×5×5 k-mesh, bands at 9 k-points): 13 s on 16 vCPUs (AMD EPYC).", "Together these used 45 vCPU-minutes."]}}